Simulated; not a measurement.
{"formula": "CoAs3", "space_group": "Im-3", "property": "relaxed structure and ground state", "method": {"name": "vdW-DF-cx", "program": "VASP 6.6.1", "in_general": "The crystal is relaxed with density functional theory in VASP, a plane-wave PAW code, using vdW-DF-cx, a nonlocal van der Waals functional, with spin. DFT starts from a learned potential's guess (PET-MAD or PET-OMat) where that lies near the starting structure, and from the starting structure too where the guess goes far. A few collinear magnetic orders are tried wherever a moment survives, and the relaxation keeps the starting symmetry unless such an order lowers it. All this is at 0 K, for perfectly ordered crystals, without zero-point energy, spin–orbit coupling or a Hubbard U. VASP gives the energies, forces and stresses, and our own optimiser moves the atoms and the cell, with the stress corrected for the finite cutoff."}, "values": {"volume_Å3_per_atom": 17.05, "density_g_per_cm3": 6.91, "formation_energy_eV_per_atom": -0.326, "band_gap_eV": 0.0, "magnetic_order": "none"}, "structure": {"cell": {"a": 8.171}, "sites": [["Co", "8c", 0.25, 0.25, 0.25], ["As", "24g", 0, 0.1519, 0.3408]], "relaxed_in": "vdW-DF-cx", "starting_structure": "a measured one from the Crystallography Open Database", "before_relaxation": {"space_group": "Im-3", "cell": {"a": 8.195}, "sites": [["Co", "8c", 0.25, 0.25, 0.25], ["As", "24g", 0, 0.1503, 0.3431]]}}, "measured": ["Measured at an unlisted temperature: a = 8.195 Å (Mandel and Donohue, Acta Crystallographica B 27, 2288, 1971; COD 2106188). The relaxed volume is 0.9% smaller. In the measured cell, the relaxed fractional coordinates put every atom within 0.03 Å of its measured place."], "notes_on_the_results": {"notes": ["Relaxed CoAs₃: space group Im-3, 16 atoms in the primitive cell, 17.05 Å³ per atom, 6.91 g/cm³", "Neighbours: Co has 6 As at 2.32 Å [CoAs₆ octahedron, angles 85 to 95°]. As has 2 Co at 2.32 Å and 2 As at 2.48 and 2.60 Å.", "Formation energy: −0.326 eV per atom, from ferromagnetic hcp Co (space group P6_3/mmc) and grey As (space group R-3m).", "Magnetism: no moments. No lower state came from starting with parallel spins.", "Band gap (vdW-DF-cx): none, or under 0.05 eV, as the valence and conduction bands touch or nearly do. The density of states at the Fermi level, averaged over about 0.1 eV, is under 0.02 per eV per atom."]}, "run_times": {"this_calculation": ["VASP, vdW-DF-cx single point, 5 runs (16 atoms): from 42 s (5×5×5 k-mesh, light settings) to 2.5 min (6×6×6 k-mesh) on 32 vCPUs, summing to 8.3 min.", "The learned potential PET-OMat, finite-difference Hessian to precondition DFT's relaxation (16 atoms): 7 s on 4 vCPUs (AMD EPYC).", "VASP, vdW-DF-cx relaxation (16 atoms, 5×5×5 k-mesh, 3 steps): 4.6 min on 32 vCPUs (Intel Xeon).", "VASP, vdW-DF-cx single point with band energies (16 atoms, 6×6×6 k-mesh, bands at 122 k-points): 9.1 min on 32 vCPUs (AMD EPYC).", "Together these used 12 vCPU-hours."]}}